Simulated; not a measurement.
{"fragment": "NH2NH", "formula": "H3N2", "covered_by": "Me-amd*, 4 in the cell, or 2.5 a nm²", "abbreviations": {"Me-amd": "N,N'-dimethylacetamidinate, C4H9N2"}, "face": "Ir(111)", "about": "Part of a network of reactions for the thermal atomic layer deposition of Ir on itself. The slab was cut from the crystal at rev-vdW-DF2's lattice (a = 3.859 Å), and is 11.1 Å thick, with its lowest 67% of atoms held. In rev-vdW-DF2's tests of this slab with Cl, CO and an adatom, a finer k-mesh than the energies' moved an energy of adsorption by up to 0.02 eV (1.0%), a wider cell (where the site was the same) by 0.05 eV (2.3%), and more held layers by 0.06 eV (2.9%), where the percentages are of those energies' mean size.", "method": "Plane-wave PAW DFT in our DFT code. rev-vdW-DF2 made the structures and vibrations, from starts that learned potentials proposed, and r²SCAN+rVV10, optB88-vdW and RPBE are single points on those structures. optB88-vdW is close kin to rev-vdW-DF2, so their agreement shows little. RPBE has no dispersion, so it binds large fragments too weakly, to the slab and to each other. A star marks what is adsorbed. Energies are electronic, with no zero-point energy unless they say so. PET-MAD ran with D3 dispersion. The slab is Ir150, with its lowest 100 atoms held, in a cell of 1.61 nm² by 30 Å, with a dipole correction. Its k-mesh is 2×2 shifted for structures and 3×3 shifted for energies, which are extrapolated from a Gaussian smearing of 0.2 eV. Each energy had a search for lower electronic states. rev-vdW-DF2's also tested for a magnet, and the other methods have spin only where it found one. In a bond or a structure the slab's atoms are marked (s) and the layer's (l), and z is from the slab's highest atom under the layer alone. Atoms count as bonded within 1.22 times the sum of their covalent radii plus 0.1 Å, and hollows of different stacking aren't told apart. Wavenumbers are with the slab held still, so by the reduced mass the stretch of a bond to one of its atoms is too low, by up to about half where that atom is much the lighter. The layer is held still too, so the stretch of a heavy atom's bond to one of its light atoms can be several times too low. The layer's copies are spectators, and whatever the equation names is added to them. Every structure has that same count, which stay whole on the slab but are arranged anew, and its energy is taken against the layer alone, as its own search arranged it, which needn't be the lowest way. What is added can squeeze the spectators into the rest of a small cell, which can cost more than on a wide face at this coverage. Only a metal atom that is added, bare or in a complex, may bond to spectators, and not if one of its ligands is their like. Any other bond to one counts as another species, and so as another step. Whether such a layer would form, or last at a process's temperature, isn't tested here.", "the_layer_alone_in_rev-vdW-DF2": {"copies_by_their_bonds": {"N to 1 Ir (×2)": 4}}, "known_errors": ["Against 9 binding energies of H, O and small molecules on Ru, Rh and Ir, derived from measurements, the mean absolute error was 0.33 eV (29% of the mean size) in rev-vdW-DF2, 0.49 (43%) in r²SCAN+rVV10, 0.33 (29%) in optB88-vdW and 0.29 (25%) in RPBE. In rev-vdW-DF2, all of them were too strong. RPBE's error is mostly that of NH₃ and two alkanes, which it binds too weakly or not at all. In rev-vdW-DF2, 7 differences between them of over 0.2 eV (0.61 on average) were 25% off, and 100% had the right sign. So rev-vdW-DF2 missed our pass mark (0.2 eV and 25%, with differences under 50% off and 85% right in sign). Trends between faces are barely tested. No measured case had a halogen, a precursor or a large ligand, or was on Mo or a compound.", "That check is of clean faces. Among spectators only two values were checked, water's binding among O on Ru and CO's barrier to burning among O on Rh (with 0.44 of a layer, against the measured 0.5), and the mean absolute error was 0.18 eV (20% of the mean size) in rev-vdW-DF2, 0.33 (37%) in r²SCAN+rVV10, 0.18 (21%) in optB88-vdW and 0.27 (30%) in RPBE. These are too few for a pass.", "A lower arrangement may exist. A fragment that is no step's reactant has seldom had such a start.", "Of 161 random states and tops on covered faces, a search twice as long from another seed found one lower by over 0.1 eV for 29 (18%), by 1.12 eV at most, and only a higher one for 25. It found one for 1 of the 2 that had none.", "In 14 random cases with no spin in the narrower cells, VASP's r²SCAN+rVV10 gave the saddles' heights over their two ends within 0.008 eV of this program's on average (1.0% of their mean size), and 0.04 eV at worst."], "search": "The learned potential PET-MAD relaxed 73 starts, and then 32 changes to the lowest. Another learned potential relaxed the lowest again. DFT relaxed 4 of the proposed structures.", "reaction": "2 NH3(g) → NH2NH* + 1.5 H2(g)", "its_energy_eV": {"covered": {"rev-vdW-DF2": 0.91, "r²SCAN+rVV10": 0.87, "optB88-vdW": 0.94, "RPBE": 2.0, "range": "1.13 eV, 96% of their mean size (0.07 eV without RPBE)", "signs": "agree"}, "clean": {"rev-vdW-DF2": 0.34, "r²SCAN+rVV10": 0.27, "optB88-vdW": 0.41, "RPBE": 1.41}}, "rise_from_the_clean_face_eV": {"rev-vdW-DF2": 0.56, "r²SCAN+rVV10": 0.6, "optB88-vdW": 0.53, "RPBE": 0.59, "range": "0.07 eV, 12% of their mean size (0.07 eV without RPBE)", "signs": "agree"}, "in_rev-vdW-DF2": {"bonded": "N to 2 Ir; N to 1 Ir", "bonded_on_the_clean_face": "N to 2 Ir; N to 1 Ir", "bonds_to_the_slab_Å": {"N1–Ir(s)": [2.11, 2.14], "N3–Ir(s)": [2.13]}, "own_bonds_Å": {"N1–H2": 1.03, "N1–N3": 1.45, "N3–H4": 1.03, "N3–H5": 1.03}, "bader_charge_e": -0.19, "bader_charges_e": {"N1": -0.65, "H2": 0.35, "N3": -0.67, "H4": 0.37, "H5": 0.41}, "work_function_eV": {"the_layer_alone": 3.1, "with_it": 2.81}, "wavenumbers_cm-1": "233 265 346 411 508 683 733 890 1021 1207 1268 1506 3180 3286 3320", "to_the_nearest_spectators_Å": ["H5–N(l) 2.02", "H2–H(l) 2.25", "H4–H(l) 2.76"], "structure_Å": "N1 0.00 0.00 1.54; H2 -0.54 -0.28 2.37; N3 1.20 0.73 1.89; H4 0.98 1.60 2.39; H5 1.89 0.12 2.37; Ir(s) 0.42 -1.35 -0.06; Ir(s) -0.90 0.98 -0.09; Ir(s) 1.85 1.09 -0.11; N(l) 3.36 -1.22 2.07; H(l) -1.85 -2.09 2.20; H(l) 1.72 4.13 3.23"}, "notes": ["Some of the clean face's values are from a cell of another width."], "run_times": ["a search for a fragment's layers with the learned potential PET-MAD (270 atoms): 10,262 s on 16 vCPUs (AMD EPYC).", "anneals by molecular dynamics, and relaxations with a learned potential, and not DFT (210 atoms): 48 s on one shared H100.", "relaxations with a learned potential, and not DFT, 2 runs (210 to 215 atoms): 1 to 4 s each on one shared H100.", "rev-vdW-DF2 relaxation of a slab in our DFT code, 8 runs (210 to 215 atoms): 380 to 1,866 s each on 16 vCPUs (AMD EPYC, Intel Xeon).", "rev-vdW-DF2 single point on a slab in our DFT code, with a search for lower electronic states, 2 runs (210 to 215 atoms): 1,028 to 1,086 s each on 32 vCPUs (Intel Xeon).", "a search for a fragment's poses with the learned potential PET-MAD (155 atoms): 310 s on 16 vCPUs (Intel Xeon).", "a search for a fragment's poses among spectators with the learned potential PET-MAD (215 atoms): 1,726 s on 16 vCPUs (Intel Xeon).", "r²SCAN+rVV10 single point on a slab in our DFT code, with a search for lower electronic states, 2 runs (210 to 215 atoms): 456 to 612 s each on 32 vCPUs (AMD EPYC, Intel Xeon).", "optB88-vdW single point on a slab in our DFT code, with a search for lower electronic states, 2 runs (210 to 215 atoms): 167 to 194 s each on 32 vCPUs (AMD EPYC, Intel Xeon).", "RPBE single point on a slab in our DFT code, with a search for lower electronic states, 2 runs (210 to 215 atoms): 193 to 217 s each on 32 vCPUs (AMD EPYC, Intel Xeon).", "rev-vdW-DF2 single point on a slab in our DFT code, with a search for lower electronic states (210 atoms): 254 s on 16 vCPUs (Intel Xeon).", "rev-vdW-DF2 force constants of an adsorbate by finite differences in our DFT code (215 atoms): 1,935 s on 16 vCPUs (AMD EPYC)."]}